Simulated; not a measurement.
{"subject": "Diffusion of one Os adatom on Cu(111)", "series": ["Adatoms on Cu(111), in which the adatom changes", "Os adatoms on metals' close-packed faces, in which the substrate's metal changes"], "substrate": "The cell has Cu₆₄ and one adatom, in 10.07 × 10.07 Å at 60°, and is 21.7 Å high. It was cut from the fcc crystal (a = 3.561 Å in r²SCAN+rVV10), with close-packed rows along x, and its lowest 32 atoms are held. The clean slab was relaxed in each semilocal method, also from one random shake, which found nothing lower by over 0.02 eV. No other reconstruction was tried, whatever the real face does.", "method": {"r²SCAN+rVV10": "Plane-wave PAW in the DFT code, with a cutoff of 570 eV (the middle of a smooth one), 3 × 3 k-points centred on Γ, Gaussian smearing of 0.15 eV extrapolated to zero, and a dipole correction. Spin is collinear, with a free moment. Each site and saddle is converged to 0.03 eV/Å on DFT's own forces, and each saddle's DFT curvature along its path is negative or nearly zero, unless a doubt says otherwise. Forces had an SCF tolerance of 1e-6 eV an atom, which is looser than the default. Each energy had the default, and the program's search for lower electronic states.", "PBEsol": "Converged in the same way at its own lattice constant (+0.1%), with a cutoff of 420 eV. Its points began at r²SCAN+rVV10's, and it had no search of its own for other sites or paths.", "RPBE": "Converged in the same way at its own lattice constant (+3.2%), with a cutoff of 420 eV. Its points began at r²SCAN+rVV10's, and it had no search of its own for other sites or paths.", "search": "The learned potential PET-MAD-S v1.6.0 and then PET-OMat-S v1.0.0, corrected to this case's 13 r²SCAN+rVV10 points, proposed the structures. From 6 unlike places it found 3 sites and traced 2 paths between sites, and 6 exchanges with one surface atom, of which DFT followed the lowest if it came within about 0.6 eV of the hops. Every energy here is DFT's, but which sites a saddle joins, and the stability of each point in other directions, rest on that corrected potential. An exchange that DFT didn't follow can still end far below the adatom's lowest site.", "left_out": "The energies have no zero-point or thermal part, and no spin–orbit coupling. The cell is neutral, and the surface has no defects but those named."}, "known_errors": ["Against 87 measured barriers on flat faces, mostly of metals, r²SCAN+rVV10's median error is 26% (0.08 eV), more often too high than too low, which misses our mark of 20%. Between cases that share an adatom or a substrate and differ by over 0.1 eV, it has the right order in 169 of 186 pairs, with a mean error of 47% of the mean difference. The measurements have errors too, and those of different laboratories sometimes differ severalfold. On the 67 that all three have, the median errors are 25% in r²SCAN+rVV10, 26% in PBEsol and 19% in RPBE.", "Against 26 measured adsorption energies of metal atoms, nearly all on metals, r²SCAN+rVV10's median error is 26% (0.53 eV; always guessing the measured median gives 15%), and it binds too strongly in 21. That misses our mark of 10%.", "A harder search from other starts, begun on another potential, was made for 24 random cases of this sort. It changed none of 31 barriers by over 0.03 eV, and 2 more had a value in only one of the searches. Rearranged structures are only met by chance, and it met one over 0.1 eV below the usual search's lowest in 1 of those cases. In one its lowest site was 1.6 eV (20%) higher.", "In 15 random cases on flat metals, two more layers with a finer k-mesh and more vacuum changed barriers by a mean of 0.01 eV (2% of their mean size) and at most 0.03 eV, and adsorption energies by a mean of 0.04 eV (1% or less of their mean size) and at most 0.14 eV. In 1 case the larger cell gave no barrier. In one more the two cells' lowest sites were unlike structures, 2.8 eV apart.", "In 11 random cases on flat metals, a wider cell changed barriers by a mean of 0.01 eV (3% of their mean size) and at most 0.07 eV, and adsorption energies by a mean of 0.04 eV (1% of their mean size) and at most 0.11 eV. In one more the two cells' lowest sites were unlike structures, 1.1 eV apart."], "meanings": "An adsorption energy is from the clean slab and the free atom, and is negative where the atom binds. A barrier for hopping is the highest saddle on the lowest route that was found from the adatom's lowest site to a copy of it, less that site's energy. A structure counts as rearranged, and not as a site, if an atom of the slab has left its place, or if the adatom lies over 2 Å below where it would touch the slab from above (by covalent radii).", "energies_eV": {"barrier for hopping, in the easiest direction": {"r²SCAN+rVV10": 0.026, "PBEsol": 0.052, "RPBE": 0.037}, "adsorption energy": {"r²SCAN+rVV10": -3.885, "PBEsol": -4.324, "RPBE": -3.111}}, "agreement_between_methods": ["The barrier for hopping spans 0.026 eV among these 3 methods, or 68% of their mean size.", "The adsorption energy spans 1.213 eV among these 3 methods, or 32% of their mean size.", "They agree on the sign of each energy that more than one of them gives."], "rates_per_second": {"about": "At 25, 100, 250 and 400 °C, for crossing one copy of that saddle from the site that its barrier counts from, by transition-state theory with no tunnelling or recrossing. Every method takes r²SCAN+rVV10's prefactors, which treat the adatom alone, on a held slab, as a quantum harmonic oscillator. The prefactors haven't been checked against measurements, and an error of 0.1 eV in a barrier changes a rate 49-fold at 25 °C and 5.6-fold at 400 °C.", "hopping, in the easiest direction": {"prefactor": "1.4e12, 1.4e12, 1.4e12, 1.4e12 (from vibrations of 1.2, 2.8 and 4.1 THz at the site, and 2.4 and 4.0 THz across the saddle)", "note": "The barrier is under 3 kT from 25 °C in r²SCAN+rVV10, PBEsol and RPBE. The motion is then no longer by separate hops, and the rate is only a scale.", "r²SCAN+rVV10": "5.2e11, 6.4e11, 8.1e11, 9.2e11", "PBEsol": "1.9e11, 2.9e11, 4.5e11, 5.8e11", "RPBE": "3.4e11, 4.5e11, 6.3e11, 7.6e11", "fastest_over_slowest": "2.8, 2.2, 1.8, 1.6"}}, "routes_in_r²SCAN+rVV10": {"barrier for hopping, in the easiest direction": "Routes of this height span the whole plane. On the corrected potential one of them has 4 moves, of 0.7, 0.7, 0.8 and 0.8 Å, and advances by (-1.3, -2.2) Å."}, "sites_and_saddles_in_r²SCAN+rVV10": {"lowest site": {"place": "a bridge", "nearest_neighbours_A": "2 Cu at 2.35, 1 Cu at 2.64, 1 Cu at 2.67", "height_over_the_clean_slab's_outermost_atom_A": 1.78, "most_displaced_atom_of_the_slab": "Cu, by 0.19 Å", "adatom's_Bader_charge_e": -0.15, "adatom's_Hirshfeld_moment_muB": 2.58, "cell's_moment_muB": 3.06, "change_in_the_work_function_eV": -0.34, "atoms_around_the_adatom_A": "Os 0.00 0.00 0.00; Cu 0.74 -1.22 -1.87; Cu -0.68 1.25 -1.87; Cu -1.79 -1.03 -1.64; Cu 1.84 1.06 -1.61; Cu -0.61 -3.28 -1.76; Cu -3.15 1.11 -1.76; Cu 3.20 -1.09 -1.77; Cu 0.66 3.32 -1.77; Cu 0.65 0.38 -3.81"}, "saddle of the hop": {"energy_over_the_lowest_site_eV": 0.026, "place": "0.2 Å from an hcp hollow (above an atom of the second layer)", "nearest_neighbours_A": "2 Cu at 2.38, 1 Cu at 2.46", "height_over_the_clean_slab's_outermost_atom_A": 1.82, "most_displaced_atom_of_the_slab": "Cu, by 0.13 Å", "adatom's_Bader_charge_e": -0.12, "adatom's_Hirshfeld_moment_muB": 2.68, "cell's_moment_muB": 3.09, "change_in_the_work_function_eV": -0.36, "adatom's_rough_share_of_the_motion_along_the_path": 0.73, "atoms_around_the_adatom_A": "Os 0.00 0.00 0.00; Cu 0.23 -1.45 -1.87; Cu -1.14 0.93 -1.87; Cu 1.49 0.86 -1.76; Cu -2.27 -1.31 -1.75; Cu 0.20 3.03 -1.80; Cu 2.73 -1.34 -1.80; Cu 0.20 0.12 -3.86; Cu -1.06 -3.54 -1.82; Cu -3.60 0.85 -1.82"}, "other site 1": {"energy_over_the_lowest_site_eV": 0.007, "place": "an fcc hollow (above no atom of the second layer)", "nearest_neighbours_A": "3 Cu at 2.40", "height_over_the_clean_slab's_outermost_atom_A": 1.83, "most_displaced_atom_of_the_slab": "Cu, by 0.09 Å", "adatom's_Bader_charge_e": -0.12, "adatom's_Hirshfeld_moment_muB": 2.69, "cell's_moment_muB": 3.04, "change_in_the_work_function_eV": -0.36, "atoms_around_the_adatom_A": "Os 0.00 0.00 0.00; Cu 1.34 -0.77 -1.84; Cu -1.34 -0.77 -1.84; Cu 0.00 1.54 -1.84; Cu 0.00 -2.90 -1.78; Cu 2.51 1.45 -1.78; Cu -2.51 1.45 -1.78; Cu 0.00 -1.45 -3.86; Cu -1.26 0.73 -3.86; Cu 1.26 0.73 -3.86"}, "other site 2": {"energy_over_the_lowest_site_eV": 0.023, "place": "an hcp hollow (above an atom of the second layer)", "nearest_neighbours_A": "3 Cu at 2.40", "height_over_the_clean_slab's_outermost_atom_A": 1.84, "most_displaced_atom_of_the_slab": "Cu, by 0.09 Å", "adatom's_Bader_charge_e": -0.12, "adatom's_Hirshfeld_moment_muB": 2.7, "cell's_moment_muB": 3.09, "change_in_the_work_function_eV": -0.37, "atoms_around_the_adatom_A": "Os 0.00 0.00 0.00; Cu -1.32 0.76 -1.85; Cu 1.34 0.76 -1.84; Cu 0.01 -1.54 -1.84; Cu -2.50 -1.46 -1.80; Cu 0.01 2.89 -1.80; Cu 2.52 -1.46 -1.80; Cu 0.01 -0.01 -3.87"}}, "clean_surface": {"work_function_eV": {"r²SCAN+rVV10": 4.93, "PBEsol": 4.93, "RPBE": 4.6}, "top_layer's_d_band_centre_from_the_Fermi_level_eV": {"r²SCAN+rVV10": {"Cu": -2.63}}}, "free_atom": {"moment_muB": {"r²SCAN+rVV10": 4.0, "PBEsol": 4.0, "RPBE": 4.0}}, "run_times": ["r²SCAN+rVV10 relaxation of a bulk metal in the DFT code (1 atoms): 8 s on 8 vCPUs (AMD EPYC).", "r²SCAN+rVV10 relaxation of a clean slab (64 atoms): 268 s on 16 vCPUs (AMD EPYC).", "search for sites and paths on the learned potential PET-MAD-S v1.6.0 (65 atoms): 146 s on 8 vCPUs (AMD EPYC).", "r²SCAN+rVV10 single points that steer the search in the DFT code, 2 runs (65 atoms): 11 to 16 s each on one H100.", "search for sites and paths on the learned potential PET-OMat-S v1.0.0, corrected to the DFT points so far, 3 runs (65 atoms): 59 to 185 s each on 8 vCPUs (AMD EPYC, Intel Xeon).", "r²SCAN+rVV10 points that settle a minimum, and its search for lower states, in the DFT code, 3 runs (65 atoms): 35 to 53 s each on one H100.", "r²SCAN+rVV10 points that settle a saddle, and its search for lower states, in the DFT code, 2 runs (65 atoms): 60 to 63 s each on one H100.", "r²SCAN+rVV10 single point of a clean slab, with the search for lower states, in the DFT code (64 atoms): 580 s on 16 vCPUs (AMD EPYC).", "r²SCAN+rVV10 states of a free atom in the DFT code (1 atoms): 363 s on 8 vCPUs (AMD EPYC).", "r²SCAN+rVV10 single points for the adatom's vibrations in the DFT code, 2 runs (65 atoms): 37 to 39 s each on one H100.", "PBEsol relaxation of a bulk metal in the DFT code (1 atoms): 7 s on 8 vCPUs (AMD EPYC).", "PBEsol relaxation of a clean slab, 2 runs (64 atoms): 11 to 136 s each on 16 vCPUs (AMD EPYC).", "PBEsol single point of a clean slab, with the search for lower states, in the DFT code (64 atoms): 141 s on 16 vCPUs (AMD EPYC).", "PBEsol states of a free atom in the DFT code (1 atoms): 23 s on 8 vCPUs (AMD EPYC).", "PBEsol points that settle a minimum, and its search for lower states, in the DFT code, 3 runs (65 atoms): 22 to 34 s each on one H100.", "PBEsol points that settle a saddle, and its search for lower states, in the DFT code, 2 runs (65 atoms): 34 to 36 s each on one H100.", "RPBE relaxation of a bulk metal in the DFT code (1 atoms): 6 s on 8 vCPUs (AMD EPYC).", "RPBE relaxation of a clean slab, 2 runs (64 atoms): 14 to 157 s each on 16 vCPUs (AMD EPYC).", "RPBE single point of a clean slab, with the search for lower states, in the DFT code (64 atoms): 157 s on 16 vCPUs (AMD EPYC).", "RPBE states of a free atom in the DFT code (1 atoms): 55 s on 8 vCPUs (AMD EPYC).", "RPBE points that settle a minimum, and its search for lower states, in the DFT code, 3 runs (65 atoms): 25 to 31 s each on one H100.", "RPBE points that settle a saddle, and its search for lower states, in the DFT code, 2 runs (65 atoms): 35 to 45 s each on one H100."]}